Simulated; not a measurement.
{"what": "The passage of one K atom through graphene with a trivacancy.", "series": ["Metals through graphene with a trivacancy (the metal changes)", "K through openings in graphene (the opening changes)"], "method": "Plane-wave PAW DFT in our DFT code, with a smooth cutoff about 390 eV, Gaussian smearing of 0.05 eV, a dipole correction and a search for lower electronic states at each minimum and top. Structures, and every value that names no other method, are from r²SCAN+rVV10 on a shifted 2×2 k-mesh, at its own lattice constant. The values of HSE06+rVV10, rev-vdW-DF2, RPBE are single points at those structures, and not their own minima or saddles. HSE06's rVV10 has our DFT code's own fitted damping. RPBE has no dispersion. Each value under energies includes the change that r²SCAN+rVV10 gave on a shifted 4×4 k-mesh. The periodic cell is neutral, with one guest, and the sheet free-standing, with no substrate, metal film or field. Energies are static, with no zero-point or thermal terms, and with collinear spin and no spin–orbit coupling.", "search": "The learned potential PET-MAD-S 1.6 proposed the structures: it dropped the atom on up to ten spots of each face (or of one, where they're alike) and put it at 16 random places in the sheet, all within 2.9 Å of the defect's middle, and relaxed 5 ways through, of which 1 had its minima relaxed in DFT. The minima and tops given here were then relaxed in r²SCAN+rVV10, with every atom free and the cell fixed, the tops by a climbing elastic band. The atom was also dropped into the widest channel in r²SCAN+rVV10 itself. The path is the lowest over all those hops, which may be joined through copies by symmetry. Hops that looked far lower than the highest weren't climbed. No path was tried on which the atom stays behind in place of one of the sheet's, so a lower route may exist.", "lab_check": "The barriers are unchecked, as we found no measured one for a metal's passage through a known opening. Against related measurements, mostly on supported sheets or bulk crystals, r²SCAN+rVV10 missed two of our marks. Taking a top under the free atom's energy plus 0.3 eV as passable, it gave 4 of 5 reported outcomes (3 of them inferred with DFT's help), but not the only one that was blocked, Au at bilayer silica. For K on graphene it gave a binding 46% (0.46 eV) stronger, and a height just over 7% lower, than those on graphite, against marks of 25% and 7%. It met our marks on 6 bond lengths in graphene's holes (1.2% off on average; 4 are EXAFS fits of N-doped carbon powders) and on adatoms' sites and magnetism (5 of 6 right, but not Co's site).", "known_errors": "The search can miss a lower path or minimum. A second one, with other random starts and twice the effort, moved 5 of 58 random cases' barriers by over 0.1 eV: one down by 0.4 eV (53%), and four up by 8 to 14%. Another learned potential led DFT to a barrier over 0.1 eV lower in 2 of 27 (by 4 to 5%), and to such a deeper minimum in 1 of 28 (by 7% of its binding). Cells about twice as large moved 10 barriers by 0.05 eV on average (1.5% of their mean, but 45% of the smallest), and their binding energies by up to 7%, though the cases that depend most on the k-mesh weren't among them. In 4 cases VASP, on the same structures, differed by up to 0.02 eV in the barrier (at most 8%) and up to 0.13 eV in the binding energy (29% of that one).", "definitions": "A minimum counts if the guest has pulled none of the sheet's atoms from its place and lies within 3.7 Å of the defect's axis, or else only where no other was found. A landing is the lowest such one that an atom dropped from that side relaxed into, which can lie within the sheet, or at which the proposed paths stopped at over 0.5 Å from the middle on that side, if the way from there has the same top. A barrier is the path's top over that landing, so it leaves out the energy to get away again afterwards. The binding energy is the free atom's and the empty sheet's, less that of the deepest minimum that counts, which needn't lie on the path. A height is over the sheet's middle plane, as that lies about the atom. The solid metal is bcc K.", "empty_sheet": {"cell": "C69", "unstrained_lattice_constant_A": 2.455, "faces_are_alike": true, "widest_straight_channel_radius_to_the_nuclei_A": 1.91, "buckling_A": 0.0, "cell_moment_muB": {"r²SCAN+rVV10": 1.0, "HSE06+rVV10": 1.0, "rev-vdW-DF2": 1.0, "RPBE": 1.0}, "about_the_moments": "On the finer k-mesh r²SCAN+rVV10 gives the cell 0.5 μB, so these moments, and the splitting of any levels, come partly from the coarser one.", "work_function_of_the_upper_face_eV": 4.8, "about": "This is the lowest form that was found from starts near the plain cut. One whose atoms have hopped to other sites could be lower.", "largest_move_as_the_opening_relaxed_A": 0.47}, "free_atom_moment_muB": {"r²SCAN+rVV10": 1.0, "HSE06+rVV10": 1.0, "rev-vdW-DF2": 1.0, "RPBE": 1.0}, "energies": {"barrier_from_above_eV": {"r²SCAN+rVV10": 4.42, "HSE06+rVV10": 4.61, "rev-vdW-DF2": 4.33, "RPBE": 4.8}, "binding_energy_eV": {"r²SCAN+rVV10": 2.81, "HSE06+rVV10": 2.78, "rev-vdW-DF2": 2.51, "RPBE": 2.12}, "top_over_the_free_atom_eV": {"r²SCAN+rVV10": 1.61, "HSE06+rVV10": 1.82, "rev-vdW-DF2": 1.83, "RPBE": 2.68}, "deepest_minimum_over_the_solid_metal_eV": {"r²SCAN+rVV10": -1.89}, "top_over_the_solid_metal_eV": {"r²SCAN+rVV10": 2.53}, "deepest_minimum_over_an_adatom_on_the_perfect_sheet_eV": {"r²SCAN+rVV10": -1.35, "HSE06+rVV10": -1.45, "rev-vdW-DF2": -1.26, "RPBE": -1.23}, "top_over_an_adatom_on_the_perfect_sheet_eV": {"r²SCAN+rVV10": 3.07, "HSE06+rVV10": 3.16, "rev-vdW-DF2": 3.07, "RPBE": 3.57}}, "agreement": {"barrier_from_above": "The 4 functionals span 0.47 eV (11% of r²SCAN+rVV10's value), and agree on the sign.", "binding_energy": "The 4 functionals span 0.69 eV (25% of r²SCAN+rVV10's value), and agree on the sign.", "top_over_the_free_atom": "The 4 functionals span 1.07 eV (66% of r²SCAN+rVV10's value), and agree on the sign."}, "rates": {"about": "log₁₀ of the passages a second of an atom at the upper landing, by Arrhenius's law with an assumed, and not calculated, attempt frequency of 10¹³ per second. It leaves out getting away on the far side, and the atom's leaving by easier ways.", "at_100_C": {"r²SCAN+rVV10": -46.7, "HSE06+rVV10": -49.3, "rev-vdW-DF2": -45.5, "RPBE": -51.8, "spread_in_decades": 6.3}, "at_400_C": {"r²SCAN+rVV10": -20.1, "HSE06+rVV10": -21.5, "rev-vdW-DF2": -19.4, "RPBE": -22.9, "spread_in_decades": 3.5}}, "landing_from_above": {"height_A": 2.14, "nearest_neighbours_A": {"C": [2.83, 2.94, 2.95, 3.0]}, "guest_hirshfeld_moment_muB": 0.04, "guest_bader_charge_e": 0.89, "largest_move_of_a_sheet_atom_A": 0.07, "cell_moment_muB": {"r²SCAN+rVV10": 1.0, "HSE06+rVV10": 1.0, "rev-vdW-DF2": 0.98, "RPBE": 1.0}, "work_function_of_the_upper_face_eV": 3.19}, "top_of_the_path": {"height_A": 0.17, "nearest_neighbours_A": {"C": [2.13, 2.35, 2.35, 2.49, 2.49, 2.52, 2.69, 2.69, 2.84, 2.84]}, "guest_hirshfeld_moment_muB": 0.12, "guest_bader_charge_e": 0.76, "largest_move_of_a_sheet_atom_A": 1.07, "cell_moment_muB": {"r²SCAN+rVV10": 1.0, "HSE06+rVV10": 1.0, "rev-vdW-DF2": 1.0, "RPBE": 1.0}, "work_function_of_the_upper_face_eV": 4.13, "energy_of_bending_the_sheet_alone_eV": 2.04}, "path": {"about": "From above to below, in r²SCAN+rVV10, without the finer mesh. Energies count from the landing from above, and the images' include the smearing's entropy.", "steps": [{"minimum_eV": 0.0, "height_A": 2.14, "nearest_neighbours_A": {"C": [2.83, 2.94, 2.95, 3.0]}}, {"hop": "climbed", "top_eV": 4.42, "images_height_A": [2.14, 2.06, 1.18, 0.17, -0.73, -1.61, -2.03, -2.14], "images_eV": [0.0, 0.21, 2.44, 4.42, 2.88, 0.72, 0.08, 0.0], "images_cell_moment_muB": [1.0, 1.0, 1.0, 1.0, 1.0, 1.0, 1.0, 1.0]}, {"minimum_eV": 0.0, "height_A": -2.14, "nearest_neighbours_A": {"C": [2.83, 2.94, 2.95, 3.0]}}], "crosses_this_far_from_the_axis_A": 0.0}, "structures": {"about": "Cartesian positions in Å, from r²SCAN+rVV10, of the guest and of 24 of the sheet's atoms about its way.", "cell": [[14.728, 0.0, 0.0], [-7.364, 12.755, 0.0], [0.0, 0.0, 14.0]], "empty": ["C -1.23 2.19 0.00", "C 0.00 1.60 0.00", "C -1.24 3.63 0.00", "C 2.44 -4.03 0.00", "C 1.39 -1.63 0.00", "C 2.46 -2.60 0.00", "C 2.37 -0.11 0.00", "C 3.69 -0.62 0.00", "C 1.23 2.19 0.00", "C 2.40 1.37 0.00", "C 0.00 4.33 0.00", "C 1.24 3.63 0.00", "C 3.74 -2.02 0.00", "C 3.64 2.16 0.00", "C -3.69 -0.61 0.00", "C -2.44 -4.03 0.00", "C -3.74 -2.02 0.00", "C -2.46 -2.60 0.00", "C -2.38 -0.10 0.00", "C -3.65 2.17 0.00", "C -2.40 1.37 0.00", "C 0.00 -3.87 0.00", "C -1.38 -1.64 0.00", "C 0.00 -2.23 0.00"], "landing_from_above": ["K 0.00 -0.16 2.12", "C -1.23 2.20 -0.05", "C 0.00 1.62 -0.07", "C -1.24 3.64 -0.04", "C 2.44 -4.03 0.00", "C 1.39 -1.65 0.00", "C 2.47 -2.60 0.02", "C 2.38 -0.10 0.01", "C 3.69 -0.62 0.04", "C 1.23 2.20 -0.04", "C 2.40 1.38 0.00", "C 0.00 4.34 -0.03", "C 1.24 3.64 -0.02", "C 3.74 -2.02 0.03", "C 3.65 2.17 0.02", "C -3.69 -0.62 0.01", "C -2.44 -4.03 -0.01", "C -3.74 -2.02 0.01", "C -2.47 -2.60 0.00", "C -2.38 -0.10 -0.01", "C -3.65 2.17 -0.01", "C -2.40 1.38 -0.03", "C 0.00 -3.88 -0.01", "C -1.39 -1.65 -0.01", "C 0.00 -2.25 -0.03"], "top_of_the_path": ["K 0.00 -0.04 0.40", "C -1.25 2.34 0.53", "C 0.00 2.00 0.99", "C -1.25 3.73 0.19", "C 2.46 -4.11 -0.11", "C 1.33 -1.95 0.05", "C 2.49 -2.69 -0.06", "C 2.48 0.03 0.14", "C 3.70 -0.61 0.00", "C 1.25 2.34 0.53", "C 2.41 1.47 0.30", "C 0.00 4.41 0.12", "C 1.25 3.73 0.20", "C 3.73 -2.01 -0.09", "C 3.65 2.22 0.14", "C -3.70 -0.60 0.00", "C -2.46 -4.11 -0.10", "C -3.73 -2.01 -0.08", "C -2.49 -2.69 -0.06", "C -2.48 0.03 0.13", "C -3.65 2.22 0.13", "C -2.41 1.47 0.30", "C 0.00 -4.03 -0.06", "C -1.34 -1.95 0.05", "C 0.00 -2.53 -0.01"]}, "run_times": ["relaxation with r²SCAN+rVV10 in our DFT code (2 atoms): 4 s on 8 vCPUs (AMD EPYC).", "starting structures, relaxed by the learned potential PET-MAD-S 1.6 (69 atoms): 50 s on 4 vCPUs (AMD EPYC).", "r²SCAN+rVV10 relaxations in our DFT code, with searches for lower electronic states, 21 runs (69 to 70 atoms): 84 to 221 s each on 16 vCPUs (AMD EPYC, Intel Xeon).", "a search for resting places and paths, by the learned potential PET-MAD-S 1.6 (70 atoms): 234 s on 8 vCPUs (Intel Xeon).", "r²SCAN+rVV10 climbing elastic band in our DFT code, with a search for lower electronic states at its top (70 atoms): 396 s on 16 vCPUs (AMD EPYC).", "single points in our DFT code, with searches for lower electronic states, by r²SCAN+rVV10, rev-vdW-DF2, RPBE, 4 runs (1 to 70 atoms): 30 to 450 s each on 16 vCPUs (AMD EPYC).", "HSE06+rVV10 single point in our DFT code, started from r²SCAN+rVV10's, with searches for lower electronic states, 4 runs (1 to 70 atoms): 16 to 24 s each on one H200.", "single points in our DFT code, with searches for lower electronic states, by r²SCAN+rVV10 (69 atoms): 207 s on 16 vCPUs (Intel Xeon).", "r²SCAN+rVV10 relaxation of the solid metal in our DFT code (1 atoms): 9 s on 8 vCPUs (AMD EPYC)."]}